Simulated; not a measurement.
{"formula": "NdMg", "space_group": "Pm-3m", "property": "Bader charges", "method": {"name": "r²SCAN, with Bader's analysis of the density", "program": "our DFT code", "known_error": "In our tests on ten compounds of lanthanides with 4f in the core, our DFT code's charge on the lanthanide was 0.03 to 0.08 e higher than VASP's, and no other element's differed by more."}, "notes": ["A Bader charge is not an oxidation state: in a salt it's usually smaller, and in an alloy it also counts how the atoms share the space.", "Our own script averages the atoms' charges, and gives any maximum of the density on a bond between two like atoms of a non-metal or metalloid to those atoms.", "Electrons between the atoms, as in an electride, count as an atom's unless the density has a maximum there.", "The remaining notes are on the crystal's structure and ground state.", "Nd is calculated as trivalent, with its 4f electrons held in the core, so their moment and levels are left out. Its PAW file is pslibrary's, regenerated with an added f projector that was set by agreement with VASP."], "caution": "The crystal's structure or ground state is in some doubt; see the notes after the results.", "structure": {"cell": {"a": 3.894}, "sites": [["Nd", "1a", 0, 0, 0], ["Mg", "1b", 0.5, 0.5, 0.5]], "relaxed_in": "r²SCAN", "starting_structure": "a measured one from the Crystallography Open Database"}, "values": {"mean_charges_e": {"Nd": 0.59, "Mg": -0.59}, "mean_basin_volumes_Å3": {"Nd": 30.7, "Mg": 28.3}}, "ground_state": {"method": "r²SCAN", "program": "our DFT code", "energy_above_hull_meV_per_atom": 0, "magnetic_order_without_4f_moments": "none"}, "notes_on_the_results": {"notes": ["The remaining notes are on the crystal's structure and ground state.", "Learned potentials relaxed some other structures of this formula and put them higher, and DFT didn't calculate them, so one may still be lower."]}, "run_times": {"this_property": ["Our DFT code, r²SCAN single point with Bader charges (2 atoms, 3,456 k-points): 4 s on 4 vCPUs (AMD EPYC)."]}}